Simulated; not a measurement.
{"material": "amorphous SiO₂/largely crystalline HfO₂ with an oxide layer of 75% Ba and 25% Ca", "family": "dipole layers between amorphous silica and largely crystalline hafnia", "design": {"dopant": "Ca", "codopant": "Ba", "share": 75}, "added_cations_1e14_per_cm2": {"Ba": 5.44, "Ca": 1.81}, "method": "Learned potentials made this structure. NEP89 quenched the two films, and PET-MAD relaxed them, and then, with every mass set to 25 u, melted the middle of the stack at 5000 K, held it at 3200 K for 4.5 ps, cooled it to 1400 K in 9 ps and then to 100 K, and relaxed it. r²SCAN at 500 eV (PAW, Γ point, dipole correction) then relaxed it for up to 12 steps, towards 0.12 eV/Å. Atoms tagged 0 stayed where the potentials put them, and those tagged 2 moved as one body. The undoped stacks' and crystalline oxides' values were calculated beforehand in the DFT code, with the same PAW files. A threshold shift is the vacuum step of a blank, which is the same stack with a layer of HfO₂, less this stack's.", "check_against_measurements": "This method missed its check: for six elements, differences between mean shifts were 0.32 V off, where 0.25 was allowed and predicting no change gives 0.44. That supports a large change's direction, and not its size. The other quantities are unchecked. No measured shift was compared for Ba. No measured shift was compared for Ca.", "limits": "There is no silicon channel, gate metal or fixed charge, and the layer was put at the interface by hand. The potentials have no explicit long-range electrostatics. PET-MAD's energies favour large dipoles more than r²SCAN's do, so it probably exaggerates differences between layers. The slab's free faces can set its gap. The melt's height is fixed by an assumed volume for each oxide, which the added thickness mostly repeats.", "note": "This is one small glass. Its step scatters from glass to glass by 0.6 to 1.2 V, depending on the layer, so only the mean of many is a prediction. A state's shares are as the DFT code divides it among the atoms, and another division would give other shares.", "zero_of_the_shifts": "The blank only adds HfO₂ to HfO₂, which should shift nothing, yet its vacuum step lies 0.26 ± 0.05 V from that of the stack with no layer, for an unknown cause. So the zero of these shifts is unsure by about that much, and those from the blank were mostly more negative than the measured ones.", "threshold_shift_of_all_cells_V": {"mean": -1.33, "standard_error": 0.085, "cells": 128, "mean_from_the_stack_with_no_layer": -1.065}, "r2SCAN": {"vacuum_step_hafnia_less_silica_eV": 0.58, "slab_gap_eV": 3.44, "highest_filled_state_shares": {"O": 0.95, "Si": 0.0, "Hf": 0.05, "Ca": 0.0, "Ba": 0.0}, "lowest_empty_state_shares": {"O": 0.64, "Si": 0.25, "Hf": 0.0, "Ca": 0.01, "Ba": 0.1}, "threshold_shift_V": -2.402, "largest_force_left_eV_per_angstrom": 0.11, "dopants": {"Ba": {"effective_coordination_number": 5.33, "oxygen_bond_angstrom": 2.719, "share_of_its_oxygens_on_Si": 0.72, "share_of_its_oxygens_on_Hf": 0.44}, "Ca": {"effective_coordination_number": 3.72, "oxygen_bond_angstrom": 2.287, "share_of_its_oxygens_on_Si": 0.62, "share_of_its_oxygens_on_Hf": 0.5}}, "Si_O_Si_bridges": 40, "oxygens_on_one_Si": 16, "O_O_bonds": 0}, "structure_from_the_learned_potentials": {"cell_angstrom": [10.5, 10.5, 29.0], "elements": "O O Si O O O O O O Si Si Si Si O O Si O Si O O O Si Si O O Si O O Si O O O O Si O Si Si O O Si O O O O O O O O Si O O O Si O O O O Si Si Si Si O Si Si O O O O O Si O O Hf O O Hf O Hf Hf O O O Hf Hf O O Hf O Hf O Hf O O O Hf O Hf O O O O O Hf O O O O O O O O O O O O O O O O Hf O O Hf Hf O O O Hf O O Hf Hf O O O Hf O O Hf Hf O Hf Hf Hf O O Ca Ba Ba O O Ca O O Ba O O Ba Ba Ba", "tags": "1100100101001000111011101110101010011110011010010110010101100001001110102121212121212111222222121111122122221112111121111112112222112222122121221111111111111111", "positions_angstrom": [[9.324, 2.029, 11.873], [4.408, 8.262, 9.773], [0.344, 5.976, 6.049], [9.718, 9.804, 5.238], [2.938, 2.128, 8.749], [4.152, 6.838, 7.736], [7.251, 0.693, 5.122], [0.87, 3.494, 12.762], [0.529, 8.757, 7.356], [5.936, 0.793, 10.694], [0.458, 9.596, 8.728], [3.5, 6.407, 6.309], [5.737, 7.67, 13.701], [6.832, 5.11, 6.599], [0.654, 3.058, 7.781], [5.507, 4.121, 6.468], [6.762, 10.444, 9.595], [9.535, 8.595, 11.117], [8.006, 5.537, 9.024], [6.113, 8.684, 7.742], [0.901, 2.426, 10.359], [4.21, 3.107, 9.207], [7.81, 6.577, 15.417], [4.323, 5.068, 5.852], [1.679, 8.108, 14.319], [1.611, 8.801, 12.864], [5.436, 5.308, 18.012], [5.189, 3.599, 7.976], [1.297, 2.029, 8.83], [5.562, 2.706, 5.596], [7.434, 4.979, 11.591], [8.28, 10.356, 7.325], [6.938, 1.149, 11.888], [6.818, 10.139, 8.008], [4.544, 0.043, 5.206], [8.432, 0.792, 12.48], [4.724, 2.226, 15.516], [4.709, 10.37, 11.297], [9.623, 9.262, 9.633], [5.759, 1.071, 5.759], [3.595, 9.379, 7.356], [7.342, 7.514, 14.082], [4.222, 3.788, 15.713], [9.48, 6.137, 6.979], [3.542, 1.284, 16.158], [8.721, 3.647, 7.329], [3.735, 7.748, 5.347], [1.669, 8.987, 9.574], [0.486, 8.895, 5.722], [9.884, 4.571, 10.744], [0.42, 8.163, 11.912], [1.92, 6.02, 6.527], [4.563, 8.34, 8.16], [8.88, 7.12, 10.912], [1.916, 9.595, 5.277], [3.699, 4.277, 10.163], [0.292, 7.362, 5.153], [4.423, 8.771, 11.313], [8.509, 5.54, 10.599], [8.717, 0.44, 5.854], [3.476, 9.358, 5.728], [0.119, 4.393, 5.57], [10.071, 3.192, 6.565], [10.439, 3.189, 11.506], [9.642, 1.796, 5.852], [0.574, 0.648, 8.352], [3.002, 8.438, 12.014], [1.339, 10.352, 13.156], [4.977, 6.285, 14.098], [8.234, 5.179, 7.466], [8.816, 9.755, 12.018], [5.866, 0.78, 7.355], [6.589, 5.98, 22.351], [6.151, 2.025, 16.395], [4.841, 7.093, 22.06], [6.646, 7.079, 18.543], [6.588, 4.607, 23.823], [4.986, 4.416, 19.764], [1.342, 3.316, 23.451], [6.589, 8.528, 19.981], [3.091, 4.607, 23.822], [1.297, 8.219, 17.979], [8.341, 8.566, 23.447], [3.034, 1.408, 18.173], [1.343, 9.821, 21.865], [9.913, 2.198, 16.332], [8.434, 4.582, 19.806], [1.293, 0.22, 17.966], [3.089, 5.98, 22.349], [3.09, 9.857, 23.823], [10.09, 0.733, 22.347], [10.09, 4.609, 23.824], [3.091, 2.166, 23.878], [6.591, 7.416, 23.876], [1.259, 9.554, 19.69], [1.342, 4.571, 21.868], [10.326, 1.775, 18.214], [9.898, 5.943, 20.204], [8.254, 8.426, 18.082], [4.952, 0.132, 18.17], [5.06, 8.885, 14.513], [8.339, 4.571, 21.869], [8.341, 3.316, 23.451], [10.036, 8.491, 19.855], [10.091, 2.168, 23.875], [3.09, 7.416, 23.874], [4.841, 1.844, 22.061], [10.091, 7.419, 23.875], [6.56, 5.798, 20.238], [2.916, 8.352, 19.976], [6.567, 0.523, 20.235], [8.339, 9.821, 21.863], [6.796, 3.284, 19.619], [10.116, 0.508, 20.08], [9.603, 3.208, 19.235], [3.043, 0.435, 20.054], [8.34, 7.095, 22.06], [3.362, 6.406, 16.529], [4.712, 7.906, 18.289], [6.356, 1.648, 18.584], [3.358, 5.609, 20.021], [4.458, 2.699, 18.838], [10.003, 6.974, 18.427], [6.59, 0.73, 22.351], [8.174, 0.709, 18.146], [1.071, 5.754, 18.023], [10.09, 9.859, 23.817], [1.342, 8.566, 23.447], [4.84, 9.818, 21.866], [1.342, 1.848, 22.06], [8.343, 9.738, 19.694], [2.768, 6.812, 18.514], [4.841, 4.569, 21.866], [6.591, 2.166, 23.877], [6.591, 9.857, 23.822], [4.841, 8.564, 23.45], [8.29, 5.783, 18.188], [8.34, 1.847, 22.06], [3.09, 0.73, 22.352], [5.094, 5.531, 16.045], [1.34, 7.096, 22.059], [4.717, 9.389, 19.777], [10.09, 5.981, 22.352], [4.841, 3.315, 23.449], [4.935, 2.054, 13.944], [9.283, 7.005, 15.88], [8.1, 2.807, 15.26], [10.42, 9.734, 15.431], [6.858, 9.859, 15.968], [8.388, 0.799, 14.095], [6.555, 7.116, 16.415], [3.286, 8.514, 15.768], [5.185, 2.139, 10.18], [5.575, 7.934, 12.085], [5.354, 4.291, 12.317], [1.635, 2.765, 18.038], [7.305, 5.017, 15.252], [2.744, 1.701, 12.419], [1.33, 4.324, 15.992], [1.925, 6.571, 9.962]]}, "structure_after_r2SCAN": {"cell_angstrom": [10.5, 10.5, 29.0], "elements": "O O Si O O O O O O Si Si Si Si O O Si O Si O O O Si Si O O Si O O Si O O O O Si O Si Si O O Si O O O O O O O O Si O O O Si O O O O Si Si Si Si O Si Si O O O O O Si O O Hf O O Hf O Hf Hf O O O Hf Hf O O Hf O Hf O Hf O O O Hf O Hf O O O O O Hf O O O O O O O O O O O O O O O O Hf O O Hf Hf O O O Hf O O Hf Hf O O O Hf O O Hf Hf O Hf Hf Hf O O Ca Ba Ba O O Ca O O Ba O O Ba Ba Ba", "tags": "1100100101001000111011101110101010011110011010010110010101100001001110102121212121212111222222121111122122221112111121111112112222112222122121221111111111111111", "positions_angstrom": [[9.294, 2.09, 11.738], [4.334, 8.291, 9.737], [0.344, 5.976, 6.049], [9.718, 9.804, 5.238], [2.945, 2.121, 8.718], [4.152, 6.838, 7.736], [7.251, 0.693, 5.122], [0.806, 3.63, 12.674], [0.529, 8.757, 7.356], [5.896, 0.863, 10.66], [0.458, 9.596, 8.728], [3.5, 6.407, 6.309], [5.708, 7.917, 13.521], [6.832, 5.11, 6.599], [0.654, 3.058, 7.781], [5.507, 4.121, 6.468], [6.723, 10.477, 9.581], [9.518, 8.614, 11.095], [7.969, 5.554, 9.009], [6.113, 8.684, 7.742], [0.916, 2.461, 10.326], [4.185, 3.134, 9.185], [7.669, 6.793, 15.246], [4.323, 5.068, 5.852], [1.668, 8.367, 14.281], [1.58, 8.927, 12.78], [5.149, 5.648, 17.728], [5.189, 3.599, 7.976], [1.308, 2.025, 8.816], [5.562, 2.706, 5.596], [7.535, 4.936, 11.615], [8.28, 10.356, 7.325], [6.919, 1.161, 11.84], [6.818, 10.139, 8.008], [4.544, 0.043, 5.206], [8.433, 0.852, 12.386], [4.582, 2.522, 15.207], [4.596, 10.498, 11.182], [9.613, 9.257, 9.598], [5.759, 1.071, 5.759], [3.595, 9.379, 7.356], [7.305, 7.738, 13.889], [4.037, 4.074, 15.296], [9.48, 6.137, 6.979], [3.352, 1.589, 15.762], [8.721, 3.647, 7.329], [3.735, 7.748, 5.347], [1.668, 9.01, 9.571], [0.486, 8.895, 5.722], [9.915, 4.621, 10.595], [0.397, 8.174, 11.89], [1.92, 6.02, 6.527], [4.563, 8.34, 8.16], [8.866, 7.14, 10.875], [1.916, 9.595, 5.277], [3.623, 4.335, 10.072], [0.292, 7.362, 5.153], [4.358, 8.893, 11.235], [8.52, 5.559, 10.571], [8.717, 0.44, 5.854], [3.476, 9.358, 5.728], [0.119, 4.393, 5.57], [10.071, 3.192, 6.565], [10.414, 3.249, 11.414], [9.642, 1.796, 5.852], [0.574, 0.648, 8.352], [2.975, 8.497, 11.962], [1.263, 10.487, 12.904], [4.886, 6.552, 13.836], [8.234, 5.179, 7.466], [8.819, 9.806, 11.963], [5.866, 0.78, 7.355], [6.304, 6.347, 22.016], [5.96, 2.355, 16.125], [4.556, 7.46, 21.725], [6.358, 7.415, 18.25], [6.303, 4.974, 23.488], [4.704, 4.743, 19.463], [1.057, 3.683, 23.116], [6.303, 8.88, 19.653], [2.806, 4.974, 23.487], [1.033, 8.562, 17.644], [8.056, 8.934, 23.112], [2.805, 1.737, 17.821], [1.058, 10.189, 21.529], [9.678, 2.693, 16.08], [8.155, 4.924, 19.492], [1.044, 0.575, 17.623], [2.804, 6.347, 22.014], [2.805, 10.224, 23.488], [9.805, 1.1, 22.012], [9.805, 4.977, 23.489], [2.806, 2.533, 23.543], [6.306, 7.783, 23.541], [0.992, 9.901, 19.362], [1.057, 4.938, 21.532], [10.118, 2.182, 17.92], [9.61, 6.297, 19.865], [7.964, 8.779, 17.75], [4.687, 0.475, 17.813], [5.006, 9.165, 14.256], [8.054, 4.938, 21.533], [8.056, 3.683, 23.116], [9.766, 8.847, 19.491], [9.806, 2.535, 23.54], [2.804, 7.783, 23.539], [4.556, 2.212, 21.726], [9.806, 7.786, 23.54], [6.268, 6.148, 19.919], [2.658, 8.698, 19.629], [6.269, 0.864, 19.902], [8.054, 10.188, 21.528], [6.521, 3.637, 19.298], [9.861, 0.857, 19.745], [9.356, 3.549, 18.992], [2.78, 0.794, 19.702], [8.055, 7.463, 21.724], [3.136, 6.692, 16.221], [4.441, 8.291, 17.891], [6.106, 2.004, 18.278], [3.082, 5.953, 19.689], [4.198, 3.045, 18.487], [9.729, 7.288, 18.082], [6.305, 1.098, 22.016], [7.924, 1.058, 17.842], [0.81, 6.088, 17.707], [9.805, 10.226, 23.482], [1.056, 8.934, 23.112], [4.555, 10.185, 21.531], [1.057, 2.215, 21.725], [8.087, 10.092, 19.37], [2.488, 7.129, 18.187], [4.556, 4.936, 21.53], [6.306, 2.533, 23.542], [6.306, 10.224, 23.487], [4.556, 8.931, 23.114], [7.984, 6.117, 17.88], [8.055, 2.214, 21.724], [2.805, 1.098, 22.016], [4.848, 5.814, 15.776], [1.055, 7.463, 21.724], [4.447, 9.754, 19.447], [9.804, 6.349, 22.016], [4.556, 3.682, 23.114], [4.963, 2.308, 13.668], [9.141, 7.219, 15.751], [7.906, 3.069, 14.92], [10.37, 9.902, 15.331], [6.77, 10.174, 15.746], [8.402, 0.926, 13.99], [6.345, 7.368, 16.121], [3.334, 8.924, 15.693], [5.194, 2.239, 10.167], [5.62, 8.146, 11.901], [5.298, 4.531, 12.196], [1.428, 3.12, 17.698], [7.178, 5.251, 15.028], [2.724, 1.838, 12.388], [1.043, 4.7, 15.627], [1.875, 6.565, 10.01]]}, "run_times": ["melt and quench of 2 cells with the learned potential PET-MAD, 64 runs (160 atoms): 2,040 to 4,809 s each on 4 vCPUs (AMD EPYC, Intel Xeon).", "r²SCAN relaxation, 128 runs (160 atoms): 93 to 1,182 s each on 16 vCPUs (AMD EPYC, Intel Xeon).", "HSE06 single point, 4 runs (160 atoms): 399 to 710 s each on 16 vCPUs (AMD EPYC, Intel Xeon)."]}